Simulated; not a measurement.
{"formula": "Gd2Si2O7", "space_group": "Pnma", "property": "core-level shift in X-ray photoemission", "of": {"line": "O 1s", "reference": "IrO₂, in space group 136"}, "method": {"name": "r²SCAN without spin–orbit coupling, with a core electron taken out of one atom in a supercell of 88 atoms, and the valence electrons relaxed (ΔSCF). Our own script subtracts the reference crystal's result", "program": "VASP 6.6.1, with our DFT code and pydefect 0.10.1 for a charged supercell's images", "known_error": "Our only tests on magnets were ten lines of Fe, Co, Ni, NiO, Co₃Sn₂S₂, CuBi₂O₄ and VN (to which r²SCAN gives moments), of which divalent Cu's lay 1.5 eV below the measured one, and the others from 0.7 below to 0.4 above, while in ionic oxides without moments most lines were about 1 eV too high."}, "notes": ["The spins were started in the crystal's antiferromagnetic order. The reference, IrO₂, is calculated with no moments allowed, so any shift includes what the moments themselves do.", "Counted from the valence band's top, as the known error's measurements of such crystals are too, a shift tells as much of that top as of the atom's charge. Counted from the Fermi level, as most spectra are, the line would lie higher by up to that top's real distance from the conduction band. The top is r²SCAN's, whose error differs between kinds of state, so a small shift between two crystals with unlike tops may be the functional's.", "The f states of Gd are treated as ordinary bands, without spin–orbit coupling or a correction for their correlation. If they lie at the valence band's top, the energy, which is counted from there, is less sure than usual.", "The sites of O are numbered as the structure lists them, and a value without a site is the mean over its atoms.", "A positive shift is a higher binding energy than the reference's. The initial-state part is from the level's depth in the ground state, and the screening part is positive where the hole is screened less well than in the reference. Satellites, vibrations and surfaces are left out.", "The level's depth is from the crystal's own cell, and the screening part from two runs of the supercell with the same settings, with the hole and without. There the hole's atom is a species of its own, and the others may have softer PAW files.", "The reference was calculated at its measured structure.", "The remaining notes are on the crystal's structure and ground state.", "The gap in r²SCAN is typically 20 to 30% too narrow, by our tests.", "r²SCAN can choose the wrong magnetic order, or give one to a crystal that really has none."], "caution": "The crystal's structure or ground state is in some doubt; see the notes after the results.", "structure": {"cell": {"a": 13.864, "b": 8.29, "c": 5.066}, "sites": [["Gd", "8d", 0.1255, 0.0082, 0.1617], ["Si", "4c", 0.18, 0.25, 0.6233], ["Si", "4c", 0.461, 0.25, 0.1237], ["O", "4c", 0.0796, 0.25, 0.442], ["O", "4c", 0.1546, 0.25, 0.9328], ["O", "4c", 0.4011, 0.25, 0.8503], ["O", "8d", 0.0471, 0.584, 0.7891], ["O", "8d", 0.2317, 0.0883, 0.5162]], "relaxed_in": "r²SCAN", "starting_structure": "a measured one from the Crystallography Open Database"}, "values": {"binding_energy_from_the_valence_band_top_eV": 528.57, "binding_energy_shift_eV": -1.43, "initial_state_part_eV": -3.81, "screening_part_eV": 2.39, "binding_energy_from_the_valence_band_top_by_site_eV": {"O1": 529.78, "O2": 528.49, "O3": 528.54, "O4": 528.35, "O5": 528.25}, "binding_energy_shift_by_site_eV": {"O1": -0.22, "O2": -1.51, "O3": -1.46, "O4": -1.65, "O5": -1.75}, "initial_state_part_by_site_eV": {"O1": -2.86, "O2": -3.89, "O3": -3.8, "O4": -3.96, "O5": -4.11}, "screening_part_by_site_eV": {"O1": 2.64, "O2": 2.37, "O3": 2.34, "O4": 2.31, "O5": 2.36}, "counted_from": "the valence band's top", "reference_counted_from": "the Fermi level"}, "ground_state": {"method": "r²SCAN", "program": "our DFT code", "energy_above_hull_meV_per_atom": 0, "magnetic_order": "antiferromagnetic", "kind_of_order_is_decided_in_this_method": false}, "notes_on_the_results": {"notes": ["The hole leaves the supercell charged. The screening part includes a correction of +0.52 eV for its periodic images, with the electrons' permittivity of 3.5 that our DFT code gives in PBEsol.", "The remaining notes are on the crystal's structure and ground state.", "The crystal's relaxation began in space group Pna2_1 with 44 atoms in the primitive cell, and ended within 0.03 Å of the higher symmetry of space group Pnma.", "The magnetic order is undecided, since the lowest states are too close to rank with confidence."]}, "run_times": {"this_property": ["Our DFT code, PBEsol DFPT permittivity and Born charges with their ground state (44 atoms, 24 k-points, spin-polarised): 12 min on 16 vCPUs (AMD EPYC).", "pydefect, image-charge correction: 1 s on 4 vCPUs (AMD EPYC).", "Its runs, timed or not, include those on its reference."]}}